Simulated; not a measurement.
{"defect": "Zr in place of Al", "place": "5.0 Å into the amorphous Al₂O₃ from interface 1, amorphous ZrO₂ under amorphous Al₂O₃", "stack": "amorphous ZrO₂ on amorphous Al₂O₃", "series": ["Zr on the Al site of amorphous Al₂O₃ in a stack of amorphous ZrO₂ on amorphous Al₂O₃, by its depth at interface 1, amorphous ZrO₂ under amorphous Al₂O₃"], "model": "The clean cell has 250 atoms and is 11.0 × 11.0 Å in the plane. It repeats 12 Å of amorphous ZrO₂ and 11 Å of amorphous Al₂O₃, with no vacuum. The periodic stack has 12 Å of amorphous ZrO₂ and 11 Å of amorphous Al₂O₃, with two abrupt interfaces and no hydrogen. Both glasses were melted and quenched together, with walls to keep their cations from mixing, on the learned potential NEP89, and then annealed on the learned potential PET-MAD, while a restraint kept the layers from polarising along the normal. This one was chosen from 8 that r²SCAN relaxed, by their energies, gaps, built-in fields and odd coordinations. It was made with Hf, of which Zr then replaced all. r²SCAN aged it by keeping whichever of 294 local disturbances lowered it, and relaxed its atoms and its period at a fixed area. The glass rearranged a little on that replacement, with atoms moving by up to 1.3 Å. It is one model of many possible local structures.", "method": "Plane-wave PAW DFT in our DFT code, with waves that fade out about a cutoff of 510 eV and end at 561, the one k-point (¼, ¼, ¼) and 0.01 eV of Gaussian smearing. The meta-GGA r²SCAN and the screened hybrid HSE06 each relaxed all the atoms, at a fixed lattice. The learned potential PET-MAD, which knows no charge, relaxed 42 starts near this site and proposed 8 forms. Rough neutral single points, and then the relaxed states' orbitals, suggested which charges could be stable with the Fermi level between about -0.1 and 5.6 eV on HSE06's scale below. No charge past ±4 was tried, nor past ±2 in a cell that differs from the clean one only by an O atom or an added H. r²SCAN relaxed the likeliest forms, and some that were built by rule, with the charge +1 or 0. In each charge that it held, it also relaxed any new form among the lowest two that another learned potential found from those forms and 32 or more distortions. That search had two rounds, whose starts and forms are counted together, repeats included. The second had more and other distortions, and handed up to twice as many forms to r²SCAN. HSE06 relaxed the lowest of them and further starts, with the charge +1 or 0. Each charge's lowest state was then solved again, in every functional, with a free spin and a search for lower electronic states. A charge counts only if it stays at the defect. Its periodic images are removed by this study's own solution of Komsa and Pasquarello's model, with a Gaussian charge and a fitted dipole between layers of calculated permittivity, lined up at the far atoms. As a check, HSE06 relaxed each state again in a cell of twice the area, without that search. A layer's band edges are calculated apart, in the same functional on a k-mesh, and lined up by the potential at its inner atoms. They are the bulk material's, and lack a thin layer's confinement, though a monolayer's are those of the lone sheet. A crystal's have r²SCAN's shift from spin–orbit coupling, which nothing else has, and a glass's lie in the tails of its bands. No energy has vibrations or temperature.", "known_errors": "Against 10 measured levels of dangling bonds at Si and SiC under SiO₂, HSE06 was 0.58 eV off on average (28% of the gap). That failed our check, as it did no better between like cases than predicting no change. On Si its +1/0 levels were on average 0.31 eV too low (28%), and its 0/−1 levels 0.13 eV too high (12%). On SiC those of a C adatom over a second-layer C, which may not be the measured centre, were 2.01 eV too high (62%). Against 46 measured levels of main-group defects in bulk crystals, placed in the middle of such stacks' channels, HSE06 gave a value for 43, and was 0.13 eV off on average (7% of the gap). That missed our marks, but beat predicting no change between like cases. Against 24 measured levels of transition metals placed likewise, HSE06 was 0.18 eV off on average (13% of the gap). That passed our check. Against 9 measured levels in insulators, which are less surely assigned, HSE06 gave a value for 7, and was 0.54 eV off on average (8% of the insulator's calculated gap), mostly too low. That missed our marks, but beat predicting no change between like cases. Against 36 measured valence offsets at insulators, HSE06 was 0.73 eV off on average (36% of their size), mostly too low. That missed our marks, but beat predicting no change between like cases. HSE06's isotropic hyperfine couplings were a median of 22% from 9 measured ones. That missed our marks, but beat predicting no change between like cases. A 4×4 k-mesh moved r²SCAN's formation energies of seven defects by up to 0.03 eV (about 1%) in a stack on Si that is 12 Å wide, and a Si vacancy's by 0.18 eV (about 5%) in one of 11 Å. The search for forms had one round unless the method says two, and it can miss a lower one, above all in a glass. After one round, a harder search put some charge over 0.1 eV lower in r²SCAN in 18 of 70 random defects, by 0.55 eV on average (19% of those formation energies) and up to 1.3. After two, a third round did so in 8 of 50 others, by 0.47 eV on average (23% of those formation energies) and up to 1.0. A state with fewer than two unpaired electrons had our DFT code's light search for lower electronic states, and its standard one lowered none of 180 such states. In 139 defects, VASP's r²SCAN levels on the same structures differed by 0.02 eV on average (0.8% of the first layer's HSE06 gap).", "notes": ["None of the other charges that were tried gave HSE06 a deep level in that range. This cell can't show a shallow level.", "In HSE06 the valence band of amorphous Al₂O₃ reaches into the gap of amorphous ZrO₂, to 0.12 eV, so a level or a Fermi level under that lies in that band."], "conventions": "Edges, levels and orbitals count from each functional's own valence edge of amorphous ZrO₂, where that layer comes nearest to the defect. A formation energy has the Fermi level there, and exchanges atoms with hcp Zr and fcc Al. A solid element has its r²SCAN structure, a dense k-mesh, and no spin unless it's Cr, Mn, Fe, Co or Ni. A hybrid's energy for a metal is a doubtful zero, as the program often warned there of an unstable state, and its search lowered Co and Ni by 0.1 to 0.3 eV an atom. Atoms keep their numbers in the clean stack. The near atoms' places count from the defect's centre, with z across the layers. Each is at its periodic image nearest that, so a bond may cross the cell's edge. An IAO charge is an atom's charge in our DFT code's intrinsic atomic orbitals.", "the_site_in_the_clean_stack_in_HSE06": {"atoms": [{"atom": "Al146", "bonds_angstrom": ["O 1.734", "O 1.836", "O 1.841", "O 1.854", "O 2.106"], "iao_charge": 1.33}]}, "band_edges_eV": {"HSE06": {"amorphous ZrO₂": {"valence": 0.0, "conduction": 5.06}, "amorphous Al₂O₃": {"valence": 0.12, "conduction": 5.56}}, "HISS": {"amorphous ZrO₂": {"valence": 0.0, "conduction": 5.85}, "amorphous Al₂O₃": {"valence": 0.05, "conduction": 6.55}}, "TASK": {"amorphous ZrO₂": {"valence": 0.0, "conduction": 4.67}, "amorphous Al₂O₃": {"valence": 0.21, "conduction": 6.33}}, "r²SCAN": {"amorphous ZrO₂": {"valence": 0.0, "conduction": 3.99}, "amorphous Al₂O₃": {"valence": 0.23, "conduction": 4.6}}}, "lowest held charges as the Fermi level rises through the gap of amorphous ZrO₂": {"HSE06": ["+1"], "HISS": ["+1"], "TASK": ["+1"], "r²SCAN": ["+1"]}, "charge_states": [{"charge": "+1", "formation_energy_eV": {"HSE06": -4.6, "HISS": -5.34, "r²SCAN": -3.65}, "in_HSE06": {"net_spin_moment_mu_B": 0, "atoms": [{"atom": "Zr251", "bonds_angstrom": {"O115": 1.911, "O185": 2.048, "O218": 2.068, "O211": 2.099, "O96": 2.207, "O119": 2.257}, "iao_charge": 1.73}, {"atom": "Zr11", "bonds_angstrom": {"O79": 2.046, "O49": 2.082, "O105": 2.088, "O61": 2.206, "O92": 2.249, "O236": 2.261}, "iao_charge": 1.76, "iao_charge_in_the_clean_stack": 1.76}, {"atom": "O113", "bonds_angstrom": {"Al121": 1.776, "Al122": 1.993, "Zr18": 2.044}, "bond_angles_degrees": [97.6, 108.0, 130.9], "iao_charge": -0.87, "iao_charge_in_the_clean_stack": -0.84}], "new_bonds_angstrom": {"O96–Zr251": 2.21, "O113–Al122": 1.99, "O115–Zr251": 1.91, "O119–Zr251": 2.26, "O185–Zr251": 2.05, "O211–Zr251": 2.1, "O218–Zr251": 2.07}, "broken_bonds_angstrom": {"Zr11–O113": 3.33}, "largest_move_of_a_host_atom_angstrom": {"within 5 Å": 0.54, "beyond": 0.57}, "included_correction_for_periodic_images_eV": 0.09, "near_atoms_angstrom": {"Zr251": [0.0, 0.0, 0.0], "O115": [0.92, 1.67, 0.05], "O185": [-1.56, -0.09, 1.32], "O218": [-1.47, 0.64, -1.3], "O211": [1.38, -0.7, 1.42], "O96": [0.84, -0.49, -1.98], "O119": [0.23, -2.23, -0.28], "Al153": [1.41, -2.4, 0.98], "Al172": [-0.84, -0.02, -2.86], "O76": [-1.89, 2.37, 0.76], "Al152": [0.59, -2.44, -2.02], "Al139": [-1.76, 1.4, 2.35], "Al169": [-2.27, 2.21, -0.95], "Al164": [-2.36, -1.55, 1.79], "Al126": [2.83, 0.01, 2.1], "Al162": [2.55, -0.31, -2.42], "O186": [-2.75, -2.22, 0.17], "Al122": [2.9, -1.66, 4.61], "O113": [2.84, -2.55, 6.39], "Al121": [3.28, -4.25, 6.16], "O236": [0.02, -2.36, 7.85], "Zr18": [3.73, -1.07, 7.48], "O49": [-0.7, -4.68, 7.01], "Zr11": [0.87, -4.39, 8.35], "O105": [0.61, 4.54, 8.39], "O61": [2.99, -4.8, 7.88], "O92": [2.25, -3.34, 9.78], "O79": [-0.47, -3.96, 9.83]}}, "change of HSE06's formation energy in a cell of twice the area, eV": 0.02}], "to_add_to_HSE06's_formation_energies_eV": {"with Zr from amorphous ZrO₂ that is in equilibrium with the element O": 10.32, "with Al from amorphous Al₂O₃ that is in equilibrium with the element O": -7.49}, "charges_tried_and_not_held": {"HSE06": {"0": "an electron lay in the stack's own empty states, wholly or in part"}, "r²SCAN": {"0": "an electron lay in the stack's own empty states, wholly or in part"}}, "agreement_of_the_functionals": {"formation_energies_of_one_sign": "1 of 1"}, "run_times": ["r²SCAN relaxation in our DFT code, 6 runs (250 atoms): 46 to 1,030 s each on 16 vCPUs (AMD EPYC, AMD EPYC 9755, Intel Xeon, Intel Xeon Platinum 8124M).", "search of the defect's forms with the learned potential PET-MAD, 2 runs (250 atoms): 199 to 218 s each on 16 vCPUs (AMD EPYC).", "r²SCAN single point with a search for lower states in our DFT code, 2 runs (250 atoms): 138 to 332 s each on 16 vCPUs (AMD EPYC, Intel Xeon 6975P-C).", "r²SCAN rough single points on the proposed forms in our DFT code (250 atoms): 188 s on 16 vCPUs (Intel Xeon).", "relaxations with a learned potential, and not DFT, 2 runs (250 atoms): 11 to 12 s each on one shared H100.", "HSE06 relaxation in our DFT code, 3 runs (250 atoms): 357 to 3,658 s each on 16 vCPUs (AMD EPYC).", "HSE06 single point with a search for lower states in our DFT code (250 atoms): 613 s on 32 vCPUs (AMD EPYC).", "HSE06 single point with a search for lower states in our DFT code (250 atoms): 53 s on one H100.", "HISS single point with a search for lower states in our DFT code (250 atoms): 63 s on one H100.", "HISS single point with a search for lower states in our DFT code (250 atoms): 638 s on 32 vCPUs (AMD EPYC).", "TASK single point with a search for lower states in our DFT code (250 atoms): 14 s on one H100.", "TASK single point with a search for lower states in our DFT code (250 atoms): 159 s on 16 vCPUs (AMD EPYC).", "r²SCAN relaxation in our DFT code (250 atoms): 12 s on one H100.", "HSE06 relaxation in our DFT code, 2 runs (500 atoms): 23 to 41 s each on one H100."]}